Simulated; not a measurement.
{"formula": "Ag2GaAlS4", "space_group": "I-4", "property": "dielectric response", "method": {"name": "r²SCAN perturbation theory, at 0 K", "program": "dft", "known_error": "In our tests against measurements, in r²SCAN, electronic permittivities over 5, in transition metals' compounds, were typically 16% too high (12 crystals), and static ones under 20 in those compounds were 13% off (10, mostly measured at room temperature)."}, "notes": ["The indices and the reflectance, at normal incidence, hold well below the gap and above the vibrations, and the polarisability is by Clausius and Mossotti's relation. A single permittivity is a mean over directions, and the single index and the reflectance follow from the mean electronic permittivity. The principal indices are listed lowest first, and the birefringence is their spread.", "Tensors have x along a and y in the plane of a and b, and a Born tensor is that of the atom at its site's listed position, with a row for each direction of the field. An element's sites are numbered in the structure's order.", "The listed frequencies are harmonic, at Γ and transverse, with each degenerate set given once. Stability away from Γ wasn't calculated.", "The static permittivity is for a cell that keeps its shape, so it leaves out any part from a piezoelectric strain.", "The remaining notes are on the crystal's structure and ground state.", "r²SCAN puts Cu's and Ag's filled d levels too high, so such a compound's gap is typically 0.6 to 1.1 eV too narrow, and can close."], "structure": {"cell": {"a": 5.746, "c": 10.355}, "sites": [["Ag", "2a", 0, 0, 0], ["Ag", "2c", 0, 0.5, 0.25], ["Ga", "2b", 0, 0, 0.5], ["Al", "2d", 0, 0.5, 0.75], ["S", "8g", 0.2077, 0.2514, 0.6262]], "relaxed_in": "r²SCAN", "starting_structure": "a calculated one from the Open Quantum Materials Database"}, "values": {"static_permittivity": 8.28, "electronic_permittivity": 5.72, "ionic_permittivity": 2.57, "refractive_index": 2.39, "principal_refractive_indices": [2.345, 2.414, 2.414], "birefringence": 0.069, "reflectance_below_the_gap": 0.168, "electronic_polarisability_Å3_per_formula_unit": 24.9, "static_permittivity_tensor": [[8.31, 0, 0], [0, 8.31, 0], [0, 0, 8.24]], "electronic_permittivity_tensor": [[5.83, 0, 0], [0, 5.83, 0], [0, 0, 5.5]], "born_charges_e": [{"site": "Ag1", "mean": 1.03, "tensor": [[1.12, -0.08, 0], [0.08, 1.12, 0], [0, 0, 0.87]]}, {"site": "Ag2", "mean": 1.03, "tensor": [[1.1, 0.05, 0], [-0.05, 1.1, 0], [0, 0, 0.9]]}, {"site": "Ga", "mean": 2.76, "tensor": [[2.74, 0, 0], [0, 2.74, 0], [0, 0, 2.81]]}, {"site": "Al", "mean": 2.67, "tensor": [[2.63, 0.26, 0], [-0.26, 2.63, 0], [0, 0, 2.74]]}, {"site": "S", "mean": -1.87, "tensor": [[-1.7, -0.06, 0.02], [0.06, -2.1, -0.73], [0.07, -0.64, -1.83]]}], "infrared_active_frequencies_cm-1": [36, 55, 69, 104, 184, 201, 218, 238, 339, 340, 426, 433], "permittivity_that_each_adds": [0.02, 0.01, 0.01, 0.17, 0.32, 0.45, 0.17, 0.08, 0.07, 0.51, 0.3, 0.47], "other_optical_frequencies_cm-1": [241, 291, 369], "highest_polar_longitudinal_frequency_cm-1": 464}, "ground_state": {"method": "r²SCAN", "program": "dft", "energy_above_hull_meV_per_atom": 1, "magnetic_order": "none"}, "notes_on_the_results": {"notes": ["Of the 2.57 that the ions add to the mean permittivity, 0.51 comes from the vibration at 340 cm⁻¹ (kinetic energy 69% S and 25% Ga), 0.47 from that at 433 cm⁻¹ (57% Al and 43% S) and 0.45 from that at 201 cm⁻¹ (63% S and 29% Ga). The lowest vibration that adds 0.1 or more is at 104 cm⁻¹ (45% Ag, 29% Ga and 19% S), and adds 0.17. The polar vibrations' mean frequency, weighted by what each adds and taken over inverse squares, is 224 cm⁻¹. That leaves out those under 104 cm⁻¹, which together add only 0.03.", "The lowest optical vibration's kinetic energy is 83% Ag and 14% S, and the highest one's 57% Al and 43% S."]}, "run_times": {"this_property": ["r²SCAN DFPT Γ-point phonons, permittivity and Born charges with their ground state (8 atoms, 5×5×5 k-mesh, 6×6×6 k-mesh for the field's response in a reduced basis): 1.8 min on 16 vCPUs (AMD EPYC)."]}}